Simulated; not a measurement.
{"formula": "Y4BiSbSe2", "space_group": "P2/m", "property": "Bader charges", "method": {"name": "r²SCAN+rVV10, with Bader's analysis of the density", "program": "our DFT code", "known_error": "In our tests on over 100 crystals, our DFT code's and VASP's mean charges of an element differed by 0.01 e in the median, and by about 0.3 e at most, in perchlorates, where our DFT code's match a calculation with all the electrons."}, "notes": ["A Bader charge is not an oxidation state: in a salt it's usually smaller, and in an alloy it also counts how the atoms share the space.", "Our own script averages the atoms' charges, and gives any maximum of the density on a bond between two like atoms of a non-metal or metalloid to those atoms.", "Electrons between the atoms, as in an electride, count as an atom's unless the density has a maximum there.", "The values leave out spin–orbit coupling."], "structure": {"cell": {"a": 7.322, "b": 4.243, "c": 7.353, "beta": 109.54}, "sites": [["Y", "2m", 0.2626, 0, 0.75], ["Y", "2n", 0.2658, 0.5, 0.2594], ["Bi", "1a", 0, 0, 0], ["Sb", "1f", 0, 0.5, 0.5], ["Se", "1e", 0.5, 0.5, 0], ["Se", "1g", 0.5, 0, 0.5]], "relaxed_in": "r²SCAN+rVV10", "starting_structure": "a calculated one from the Alexandria database"}, "values": {"mean_charges_e": {"Y": 1.71, "Bi": -1.73, "Sb": -1.85, "Se": -1.62}, "mean_basin_volumes_Å3": {"Y": 16.6, "Bi": 41.5, "Sb": 40.5, "Se": 33.3}}, "ground_state": {"method": "r²SCAN+rVV10", "program": "our DFT code", "energy_above_hull_meV_per_atom": 16, "magnetic_order": "none"}, "run_times": {"this_property": ["Our DFT code, r²SCAN+rVV10 single point with Bader charges (8 atoms, 420 k-points): 15 s on 16 vCPUs (AMD EPYC)."]}}